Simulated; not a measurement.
{"formula": "Tl3Dy2SbTe6", "space_group": "C2/m", "property": "effective masses", "method": {"name": "r²SCAN+rVV10 without spin–orbit coupling or phonons, as the bare bands' conductivity masses, averaged over each edge's carriers at 300 K", "program": "Our DFT code and BoltzTraP2 26.3.1", "known_error": "We have no test with 4f electrons in the core, and in our tests on two lead chalcogenides, of whose gaps spin–orbit coupling takes much, masses without it were about four times the measured ones or more."}, "notes": ["A carrier's mass is the harmonic mean over directions.", "The distance to the next band is the least at one k-point, among the states within 0.1 eV of the edge.", "Real 4f levels, which are left out, can lie within the gap, and then take the place of a band edge.", "Coordinates of k are in the reciprocal axes of the conventional cell.", "The remaining notes are on the crystal's structure and ground state.", "Dy is calculated as trivalent, with its 4f electrons held in the core, so their moment and levels are left out. Its PAW file is pslibrary's, regenerated with an added f projector that was set by agreement with VASP.", "Without spin–orbit coupling, a narrow gap in r²SCAN+rVV10 of a compound of Sb, Te, Hg or Tl can be too wide as well as too narrow.", "With spin–orbit coupling a gap in r²SCAN+rVV10 is usually too narrow, so it needn't be nearer the real one than the gap without.", "The ground state's values with spin–orbit coupling are our DFT code's without it, plus the changes that VASP finds in r²SCAN, since our DFT code can't add it with our PAW files that hold 4f electrons in the core."], "caution": "Some of these results are doubtful; see the notes after them.", "values": {"electron_mass_mₑ": 0.21, "electron_masses_by_direction_mₑ": {"at 2° from [10−1]": 0.092, "at 3° from [101]": 0.52, "along b": 0.55}, "electron_density_of_states_mass_mₑ": 0.28, "effective_density_of_conduction_states_at_300_K_per_cm3": 3.6e+18, "conduction_bottom_at": "zone-boundary point k = (0, 1, 0)", "distance_to_the_next_conduction_band_eV": 0.42, "hole_mass_mₑ": 0.32, "hole_masses_by_direction_mₑ": {"at 3° from c": 0.23, "at 3° from the normal to the bc plane": 0.36, "along b": 0.43}, "hole_density_of_states_mass_mₑ": 0.33, "effective_density_of_valence_states_at_300_K_per_cm3": 4.8e+18, "valence_top_at": "zone-boundary point k = (0, 0, 0.5)", "distance_to_the_next_valence_band_eV": 0.94}, "structure": {"cell": {"a": 7.655, "b": 13.268, "c": 8.399, "beta": 107.69}, "sites": [["Tl", "2a", 0, 0, 0], ["Tl", "4g", 0, 0.3309, 0], ["Dy", "4h", 0, 0.1664, 0.5], ["Sb", "2d", 0, 0.5, 0.5], ["Te", "4i", 0.2402, 0, 0.717], ["Te", "8j", 0.2373, 0.3339, 0.7142]], "relaxed_in": "r²SCAN+rVV10", "starting_structure": "a calculated one from the Alexandria database"}, "ground_state": {"method": "r²SCAN+rVV10", "program": "our DFT code", "energy_above_hull_meV_per_atom": 6, "magnetic_order_without_4f_moments": "none"}, "notes_on_the_results": {"notes": ["Spin–orbit coupling, which is left out, takes much of r²SCAN+rVV10's gap, so the real masses may be far from these, and even several times lighter.", "Spin–orbit coupling, which is left out, may take much of so narrow a gap or invert it, which would make these masses false.", "The remaining notes are on the crystal's structure and ground state.", "The ground state's band edges weren't searched for again with spin–orbit coupling, so its gap with that may be too wide."]}, "run_times": {"this_property": ["Our DFT code, r²SCAN+rVV10 single point with band energies, 6 runs (12 atoms, 4×4×4 k-mesh): from 27 s (bands at 55 k-points) to 53 s (bands at 320 k-points) on 16 vCPUs (Intel Xeon), summing to 4.0 min.", "BoltzTraP2, band interpolation and Boltzmann transport (12 atoms, 3 bands, 720 irreducible k-points): 27 s on 4 vCPUs (AMD EPYC).", "Together these used 65 vCPU-minutes."]}}